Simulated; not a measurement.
{"material": "amorphous Al₂Hf₂O₇ on GaAs", "family": "amorphous insulators on silicon, germanium and other cubic channels", "design": {"channel": "GaAs", "host": "Hf", "guest": "Al", "share": 0.5, "nitrogen": 0}, "what": "band alignment of amorphous Al₂Hf₂O₇ and GaAs(001), as the mean of 10 stacks", "method": "A stack is periodic, with two abrupt interfaces on GaAs(001), and has no native oxide, interlayer, hydrogen or fixed charge. Both of the channel's faces end in Ga. The insulator has just enough extra anions to take the electrons of the faces' cut bonds. The insulator was melted and quenched between the faces by the learned potential PET-MAD, with every mass set to 25 u, under restraints that keep the channel whole, its back bonds free of anions, the anions apart and the film unpolarised. Then r²SCAN relaxed it for up to about eight steps at one k-point, with the channel's inner planes held, and lined up the two sides by the potentials at their atoms. The insulator's edges are medians over 6 cells of the glass alone, which PET-MAD quenched and r²SCAN relaxed. They are from PBE0 with 1/ε∞ of exact exchange, in one snapshot of PET-MAD's zero-point and 300 K vibrations. The channel's edges are HSE06's at r²SCAN's lattice, with the valence edge raised as spin–orbit coupling raises r²SCAN's. The code is our DFT code, but for the channel's lattice and spin–orbit shift and the glass's ε∞, which are VASP's. The optical permittivity is from r²SCAN in VASP.", "check_against_measurements": {"summary": "This method failed its check, against internal photoemission from one group on 12 channels and photoemission from seven groups on silicon. Between channels, a change in the insulator's conduction edge over the channel's valence edge was 0.68 eV off (root mean square), where 0.5 was allowed and predicting no change gives 0.70. A change of insulator was 0.69 eV off for electrons, against 0.64, and 0.87 for holes, against 0.92. Without silica, both were about twice as far off as predicting no change. Against internal photoemission, the conduction edges of insulators other than silica lay 0.5 eV too low on silicon, on average, and 0.5 eV too high on germanium. Barriers for holes were 0.7 eV too high on average, and Al₂O₃'s and HfO₂'s on silicon 0.9 to 2.3 eV too high. Nine of the alloy channels weren't compared, SiGe among them. The channel's gap, which the barrier for electrons subtracts, is unchecked, as are the density, the permittivity and the bonds.", "properties": {}}, "caveats": ["The potential feels no long-range field, and it sets where the ions near the interface end up, and so the interface's dipole. Melting eight pairs again in r²SCAN moved their mean barriers by up to 0.7 eV, and the standard errors leave that out.", "A stack has a gap if r²SCAN gives it over 0.3 eV at its one k-point. The others are averaged in, and the mean is unsound if they are the majority.", "By our own rule, a cell is partly crystallised if its cations' strongest Bragg peak is over half a perfect crystal's. Glassy ones have 0.15 to 0.4 of it, and some lie between.", "The hybrid's gaps of these glasses can miss those of real films by about 2 eV either way. Silica's is 9.9 eV against a measured 8.9 (Afanas'ev and Stesmans, 2000)."], "against_photoemission": "This very pair wasn't compared. In the check's Al₂O₃ on GaAs, the insulator's conduction edge over the channel's valence edge is 0.12 eV below one group's measured value, and the barrier for holes is 1.19 eV above what follows from that group's gap of the insulator. In the check's AlLaO₃ on GaAs, the insulator's conduction edge over the channel's valence edge is 0.48 eV above one group's measured value, and the barrier for holes is 0.13 eV below what follows from that group's gap of the insulator. This design may miss by another amount.", "percent_of_stacks_with_a_gap": 100.0, "channel_gap_ev": 1.231, "values": {"electron_barrier_ev": 2.198, "hole_barrier_ev": 3.213, "insulator_gap_ev": 6.642, "density_g_cm3": 6.537, "optical_permittivity": 3.517}, "standard_errors_of_sampling": {"electron_barrier_ev": 0.059, "hole_barrier_ev": 0.067, "insulator_gap_ev": 0.091, "density_g_cm3": 0.043, "optical_permittivity": 0.029}, "standard_deviation_between_stacks_ev": 0.131, "with_the_glass_edges_from": {"r2scan": {"electron_barrier_ev": 1.544, "hole_barrier_ev": 1.965}, "hse06": {"electron_barrier_ev": 1.852, "hole_barrier_ev": 2.732}, "dielectric_dependent_pbe0_at_rest": {"electron_barrier_ev": 2.302, "hole_barrier_ev": 3.343}}, "partly_crystallised_but_counted_with_the_rest": {"stacks": "0 of 10", "cells_of_the_glass": "0 of 6"}, "definitions": "The barrier for holes is the channel's valence edge less the insulator's, and that for electrons is the insulator's conduction edge less the channel's. By our own rule, the glass's valence edge passes over one filled level for every 20 anions, which in oxides usually puts it 0.2 to 0.7 eV under the highest, and with nitrogen can put it further. Its conduction edge passes over up to as many empty levels that are spread over fewer than ten atoms.", "run_times": ["r²SCAN and HSE06 on the channel's crystal in our DFT code (8 atoms): 46 s on 16 vCPUs (Intel Xeon).", "melt, quench and vibrations of the glass with PET-MAD, 6 runs (110 atoms): 1,183 to 3,055 s each on 4 vCPUs (AMD EPYC, Intel Xeon).", "r²SCAN relaxation of the glass in our DFT code, 6 runs (110 atoms): 103 to 421 s each on 16 vCPUs (AMD EPYC, Intel Xeon).", "levels of the glass in our DFT code, once with HSE06 and twice with dielectric-dependent PBE0, 6 runs (110 atoms): 289 to 497 s each on 16 vCPUs (AMD EPYC).", "melt and quench of the insulator on the channel with PET-MAD, 10 runs (243 atoms): 482 to 1,352 s each on 16 vCPUs (AMD EPYC, Intel Xeon).", "r²SCAN relaxation of the stack in our DFT code, 10 runs (243 atoms): 328 to 723 s each on 16 vCPUs (AMD EPYC, Intel Xeon)."]}